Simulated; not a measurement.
{"formula": "Hf5Ti", "space_group": "Imm2", "property": "Bader charges", "method": {"name": "r²SCAN, with Bader's analysis of the density", "program": "our DFT code", "known_error": "In our tests on over 100 crystals, our DFT code's and VASP's mean charges of an element differed by 0.01 e in the median, and by about 0.3 e at most, in perchlorates, where our DFT code's match a calculation with all the electrons."}, "notes": ["Sites are numbered by element in the order of the structure's list, and are given only where an element's atoms differ by 0.05 e or more.", "A Bader charge is not an oxidation state: in a salt it's usually smaller, and in an alloy it also counts how the atoms share the space.", "Our own script averages the atoms' charges, and gives any maximum of the density on a bond between two like atoms of a non-metal or metalloid to those atoms.", "Electrons between the atoms, as in an electride, count as an atom's unless the density has a maximum there.", "The values leave out spin–orbit coupling."], "caution": "The crystal's structure or ground state is in some doubt; see the notes after the results.", "values": {"mean_charges_e": {"Hf": -0.05, "Ti": 0.26}, "charges_of_unlike_sites_e": {"Hf1": -0.59, "Hf2": -0.35, "Hf3": -0.6, "Hf4": 0.64}, "mean_basin_volumes_Å3": {"Hf": 22.3, "Ti": 16.5}}, "structure": {"cell": {"a": 4.915, "b": 6.121, "c": 8.498}, "sites": [["Hf", "2a", 0, 0, 0], ["Hf", "2a", 0, 0, 0.3382], ["Hf", "2b", 0, 0.5, 0.0129], ["Hf", "4d", 0, 0.2508, 0.6717], ["Ti", "2b", 0, 0.5, 0.3409]], "relaxed_in": "r²SCAN", "starting_structure": "a calculated one from the Alexandria database"}, "ground_state": {"method": "r²SCAN", "program": "our DFT code", "energy_above_hull_meV_per_atom": 33, "magnetic_order": "ferromagnetic", "kind_of_order_is_decided_in_this_method": false}, "notes_on_the_results": {"notes": ["The remaining notes are on the crystal's structure and ground state.", "Another structure of this formula, one from OQMD in space group P-62m, lies 8 meV per atom below the crystal.", "The magnetic order is undecided, since the lowest states are too close to rank with confidence. DFT often gives a metal weak moments that the real one lacks, so this one's may not be real."]}, "run_times": {"this_property": ["Our DFT code, r²SCAN single point with Bader charges (6 atoms, 640 k-points, spin-polarised): 3.8 min on 4 vCPUs (AMD EPYC)."]}}